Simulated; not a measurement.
{"formula": "TlPbI3", "space_group": "Cmcm", "property": "a U for most anions' p and metals' d shells, and the gap", "method": {"name": "ACBN0, starting from the crystal as relaxed in r²SCAN+rVV10", "program": "Octopus 16.4; Quantum ESPRESSO 7.5", "run_in": "PBEsol+U by ACBN0", "as_run": ["Octopus calculated a U, less its J, for each shell below, from its own orbitals and occupations by ACBN0, self-consistently in PBEsol, without spin or spin–orbit coupling and with no atom moved."], "by_quantity": ["band gap: PBEsol with ACBN0's U's"], "in_general": "ACBN0 gives most anions' p shells and most metals' filled or filling d shells a U, from their Hartree–Fock energy, self-consistently in PBEsol without spin–orbit coupling. Its orbitals aren't orthogonalised, which can change gaps by 1 eV. A magnet starts from its ground state's order, and its orbitals' states aren't searched. On 67 crystals, four magnetic, our tests missed measured gaps by 0.5 eV on average, and by up to 2.4. Octopus calculates the U's and the bands, and Quantum ESPRESSO checks the gap with the same U's. Our own scripts read the gaps from them."}, "notes": ["Octopus calculated a U, less its J, for each shell below, from its own orbitals and occupations by ACBN0, self-consistently in PBEsol, without spin or spin–orbit coupling and with no atom moved.", "The band edges were sought on the k-mesh, and at the ground state's own edges and nearest valleys."], "structure": {"cell": {"a": 4.617, "b": 14.915, "c": 11.796}, "sites": [["Tl", "4c", 0, 0.2473, 0.25], ["Pb", "4a", 0, 0, 0], ["I", "4c", 0, 0.919, 0.25], ["I", "8f", 0, 0.356, 0.5583]], "relaxed_in": "r²SCAN+rVV10", "starting_structure": "a measured one from the Crystallography Open Database"}, "values": {"band_gap_by_ACBN0_in_eV": 2.96, "mean_U_of_the_most_electronegative_anion's_p_shell_by_ACBN0_in_eV": 3.9}, "notes_on_the_results": {"notes": ["Hubbard U: Pb 5d 14.70, Tl 5d 13.94, I1 5p 3.91 and I2 5p 3.92 eV. No other shell gets one. A state counts towards a U by its share on that shell, so the U is smaller, often by half, where the shell's band mixes with another.", "Band gap: those U's give 2.96 eV (Quantum ESPRESSO, which checks it, gives 2.95 eV). It is indirect, and the least direct one is 2.98 eV. In plain PBEsol, on the same structure, the gap is 1.97 eV."]}, "run_times": {"this_calculation": ["Octopus, PBEsol ACBN0 self-consistent DFT+U ground state with a second run without U (10 atoms, 16 k-points, 28×46×70 real-space grid): 19 min on 16 vCPUs (Intel Xeon)."]}}